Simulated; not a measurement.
{"formula": "Cs2CuBr4", "space_group": "Pnma", "property": "orbital make-up of the electronic states", "method": {"name": "r²SCAN+U+rVV10 (U = 3 eV on Cu), with Löwdin's projections of the states", "program": "our DFT code", "known_error": "In our tests on eleven compounds of Cr to Ni, VASP's U, which acts on other orbitals than our DFT code's, gave the d states 1 to 9 points more of the valence edge, in one made the lowest empty state another band's, and moved the d states' centre up by up to 0.4 eV and the anion's p down by up to 0.6 in the five where those were compared, while another choice of orbitals often changes a share by 10 to 60% of itself."}, "notes": ["Our DFT code projects the states on free atoms' orbitals, made orthogonal by Löwdin's method, and our own script averages over energy, so counts and shares are approximate.", "A shell's centre is the mean energy of the middle 80% of its filled states, over all its element's atoms, and its marks are the means around their 10% and 90% points. Its count includes its share of the bonds, so a formally empty shell has one too.", "Energies are from the valence-band top, and states are counted down to −12 eV, or −17 for Cs 5p and Br 4p. A shell may have gaps between its marks, so its centre is a mean and needn't be a level. Weight in a distant band can pull a mark far out, and the centre too.", "The U lowers the filled states of the shell that it acts on and raises the empty ones, so these figures depend on its size.", "The shares of the highest filled and the lowest empty state are means over any states that are degenerate with them. Those within 0.3 eV can differ, since a flatter band nearby can outweigh that state.", "The rest of the states lies in shells that aren't named, such as most elements' outer s, or in no orbital, as between the atoms. Most metals' empty p shells aren't projected on, so their neighbours' counts and shares take in part of that weight.", "The empty d shell of Cs isn't projected on, so the other atoms' shares take in part of that weight.", "These states are calculated without spin–orbit coupling, which would split Br 4p and Cs 5p.", "The remaining notes are on the crystal's structure and ground state.", "In our tests on five chlorides and bromides, the gap in r²SCAN with a U was up to 1.5 eV too narrow.", "r²SCAN+U+rVV10 can choose the wrong magnetic order, or give one to a crystal that really has none."], "caution": "The crystal's structure or ground state is in some doubt; see the notes after the results.", "structure": {"cell": {"a": 10.092, "b": 7.851, "c": 12.76}, "sites": [["Cs", "4c", 0.0067, 0.25, 0.1657], ["Cs", "4c", 0.1265, 0.25, 0.6076], ["Cu", "4c", 0.2299, 0.25, 0.9196], ["Br", "4c", -0.0026, 0.25, 0.8799], ["Br", "4c", 0.3474, 0.25, 0.0817], ["Br", "8d", 0.2028, 0.0183, 0.3552]], "relaxed_in": "r²SCAN+U+rVV10 (U = 3 eV on Cu)", "starting_structure": "a measured one from the Crystallography Open Database"}, "values": {"filled_shells": {"Cs 5p": {"electrons_per_atom": 6.0, "centre_eV": -6.8, "lower_mark_eV": -6.9, "upper_mark_eV": -6.6}, "Cu 3d": {"electrons_per_atom": 9.4, "centre_eV": -3.36, "lower_mark_eV": -4.3, "upper_mark_eV": -1.3}, "Br 4p": {"electrons_per_atom": 5.6, "centre_eV": -1.33, "lower_mark_eV": -3.3, "upper_mark_eV": -0.4}}, "shares_within_0.3_eV_of_the_valence_band_top_percent": {"Br 4p": 86, "Cu 3d": 12, "the rest": 2}, "shares_within_0.3_eV_of_the_conduction_band_bottom_percent": {"Br 4p": 51, "Cu 3d": 46, "the rest": 3}, "shares_of_the_highest_filled_state_percent": {"Br 4p": 86, "Cu 3d": 13, "the rest": 1}, "shares_of_the_lowest_empty_state_percent": {"Br 4p": 49, "Cu 3d": 47, "the rest": 4}}, "ground_state": {"method": "r²SCAN+U+rVV10", "program": "our DFT code", "energy_above_hull_meV_per_atom": 5, "magnetic_order": "antiferromagnetic"}, "notes_on_the_results": {"notes": ["The highest energy at which Cs 5p holds most of the states is −6.63 eV, and the next band begins 1.75 eV above that.", "The remaining notes are on the crystal's structure and ground state.", "The electrons with a U may settle in several states, and this is the lowest that a search found in this cell."]}, "run_times": {"this_property": ["Our DFT code, r²SCAN+U+rVV10 single point with density of states (56 atoms, 3×3×3 k-mesh, 120-point k-mesh for the density of states, spin-polarised): 48 min on 16 vCPUs (AMD EPYC)."]}}